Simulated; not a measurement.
{"material": "amorphous SiO₂/largely crystalline HfO₂ with an oxide layer of 75% Ca and 25% V", "family": "dipole layers between amorphous silica and largely crystalline hafnia", "design": {"dopant": "Ca", "codopant": "V", "share": 25}, "added_cations_1e14_per_cm2": {"Ca": 5.44, "V": 1.81}, "method": "Learned potentials made this structure. NEP89 quenched the two films, and PET-MAD relaxed them, and then, with every mass set to 25 u, melted the middle of the stack at 5000 K, held it at 3200 K for 4.5 ps, cooled it to 1400 K in 9 ps and then to 100 K, and relaxed it. r²SCAN at 500 eV (PAW, Γ point, dipole correction) then relaxed it for up to 12 steps, towards 0.12 eV/Å. Atoms tagged 0 stayed where the potentials put them, and those tagged 2 moved as one body. The undoped stacks' and crystalline oxides' values were calculated beforehand in the DFT code, with the same PAW files. A threshold shift is the vacuum step of a blank, which is the same stack with a layer of HfO₂, less this stack's.", "check_against_measurements": "This method missed its check: for six elements, differences between mean shifts were 0.32 V off, where 0.25 was allowed and predicting no change gives 0.44. That supports a large change's direction, and not its size. The other quantities are unchecked. No measured shift was compared for Ca. No measured shift was compared for V.", "limits": "There is no silicon channel, gate metal or fixed charge, and the layer was put at the interface by hand. The potentials have no explicit long-range electrostatics. PET-MAD's energies favour large dipoles more than r²SCAN's do, so it probably exaggerates differences between layers. The slab's free faces can set its gap. The melt's height is fixed by an assumed volume for each oxide, which the added thickness mostly repeats.", "note": "This is one small glass. Its step scatters from glass to glass by 0.6 to 1.2 V, depending on the layer, so only the mean of many is a prediction. A state's shares are as the DFT code divides it among the atoms, and another division would give other shares.", "zero_of_the_shifts": "The blank only adds HfO₂ to HfO₂, which should shift nothing, yet its vacuum step lies 0.26 ± 0.05 V from that of the stack with no layer, for an unknown cause. So the zero of these shifts is unsure by about that much, and those from the blank were mostly more negative than the measured ones.", "threshold_shift_of_all_cells_V": {"mean": -0.585, "standard_error": 0.078, "cells": 127, "mean_from_the_stack_with_no_layer": -0.326}, "r2SCAN": {"vacuum_step_hafnia_less_silica_eV": -0.478, "slab_gap_eV": 1.912, "highest_filled_state_shares": {"O": 0.95, "Si": 0.0, "Hf": 0.05, "Ca": 0.0, "V": 0.0}, "lowest_empty_state_shares": {"O": 0.26, "Si": 0.0, "Hf": 0.03, "Ca": 0.0, "V": 0.71}, "threshold_shift_V": -1.525, "largest_force_left_eV_per_angstrom": 0.052, "dopants": {"Ca": {"effective_coordination_number": 4.81, "oxygen_bond_angstrom": 2.35, "share_of_its_oxygens_on_Si": 0.52, "share_of_its_oxygens_on_Hf": 0.59}, "V": {"effective_coordination_number": 3.96, "oxygen_bond_angstrom": 1.736, "share_of_its_oxygens_on_Si": 0.0, "share_of_its_oxygens_on_Hf": 0.88}}, "Si_O_Si_bridges": 43, "oxygens_on_one_Si": 10, "O_O_bonds": 0}, "structure_from_the_learned_potentials": {"cell_angstrom": [10.5, 10.5, 30.0], "elements": "O O Si O Si Si Si O O O O Si O O O O O O O Si O Si O Si O Si Si O O Si O Si O O O O O Si O O Si O Si Si O O Si O O O O Si Si O O O Si O Si O O O O O O O O Si O Si Si O Hf O O Hf O Hf O O Hf O Hf O O O O O Hf Hf O O Hf O O O O Hf O O Hf O O O O O O O Hf Hf O O O O Hf O Hf O Hf Hf O O Hf Hf Hf O O Hf O O Hf O Hf O O O O Hf O Hf O O O O Ca Ca O Ca Ca Ca O O Ca O O V O O O O O O V", "tags": "0111000110110110100101010110110110111100010001011111101100011000100111012211111112222121122112112121121111221221212222211222112122222111221121211111111111111111111", "positions_angstrom": [[1.367, 3.552, 9.428], [0.547, 4.64, 11.76], [6.726, 5.117, 9.898], [3.461, 3.218, 14.357], [2.68, 0.043, 7.633], [1.785, 3.06, 7.932], [7.221, 2.867, 6.317], [3.966, 10.383, 12.709], [8.713, 8.921, 11.318], [1.906, 1.447, 7.865], [6.495, 10.359, 11.91], [3.852, 8.736, 12.667], [5.672, 4.278, 9.02], [2.417, 8.494, 13.429], [5.03, 8.034, 13.424], [3.459, 10.0, 8.979], [1.008, 1.462, 15.655], [0.466, 3.497, 7.007], [2.461, 7.602, 8.959], [10.36, 2.396, 15.005], [6.526, 1.433, 5.916], [1.022, 7.635, 13.44], [8.234, 2.994, 7.669], [7.76, 10.196, 10.873], [9.153, 5.465, 6.939], [6.096, 5.425, 12.101], [10.008, 1.182, 12.154], [6.089, 9.77, 7.15], [8.699, 0.998, 11.162], [5.37, 0.665, 12.856], [8.081, 5.749, 9.258], [10.374, 8.986, 11.22], [9.665, 1.621, 13.675], [5.876, 3.805, 6.53], [9.322, 3.123, 15.994], [0.446, 7.641, 11.898], [5.821, 6.25, 10.713], [1.397, 3.435, 11.045], [10.291, 7.312, 8.252], [7.688, 7.738, 7.728], [4.943, 3.433, 7.841], [6.811, 9.322, 16.093], [8.811, 6.591, 8.06], [9.366, 3.856, 6.787], [3.839, 0.305, 6.486], [3.698, 8.351, 11.101], [5.399, 0.698, 6.882], [2.893, 3.383, 11.672], [7.87, 7.063, 15.266], [7.132, 4.463, 14.85], [1.433, 6.075, 13.785], [0.364, 4.911, 13.337], [7.879, 5.745, 14.315], [5.242, 8.067, 8.94], [7.022, 4.295, 11.302], [0.571, 2.115, 11.423], [3.756, 8.474, 9.511], [8.5, 3.417, 5.398], [6.584, 8.789, 8.317], [5.121, 2.199, 12.474], [0.681, 3.66, 14.282], [1.533, 9.385, 7.337], [3.312, 3.668, 7.63], [7.314, 9.8, 9.366], [5.932, 0.434, 14.355], [0.505, 9.265, 9.73], [5.182, 1.82, 8.072], [6.145, 0.322, 16.013], [9.427, 5.472, 13.855], [4.014, 3.348, 12.879], [1.046, 8.33, 8.516], [0.254, 10.228, 12.2], [8.472, 9.608, 23.068], [4.974, 0.543, 24.595], [1.823, 4.984, 17.128], [1.377, 0.181, 19.362], [10.186, 4.103, 18.927], [7.052, 3.498, 16.667], [6.256, 6.208, 19.067], [4.999, 9.301, 20.794], [10.188, 2.67, 20.427], [10.22, 5.476, 22.787], [1.468, 4.356, 23.072], [3.222, 0.22, 22.784], [3.22, 5.467, 22.777], [10.476, 1.446, 18.794], [10.222, 0.225, 22.776], [8.435, 9.279, 20.912], [1.422, 5.329, 19.075], [6.722, 6.943, 24.169], [1.47, 0.542, 24.596], [5.116, 3.729, 16.671], [6.921, 7.428, 17.082], [1.467, 2.984, 24.546], [3.007, 1.494, 18.755], [10.18, 6.506, 18.794], [4.967, 2.985, 24.55], [6.87, 2.392, 20.427], [3.22, 2.941, 22.59], [8.373, 6.734, 20.678], [4.738, 0.215, 19.026], [8.469, 5.795, 24.602], [7.257, 3.491, 18.758], [1.465, 6.864, 20.537], [1.475, 9.368, 20.991], [4.966, 6.87, 16.549], [10.22, 8.198, 22.589], [6.721, 8.197, 22.586], [6.881, 8.13, 20.393], [10.222, 6.946, 24.174], [4.971, 5.794, 24.591], [4.622, 6.662, 20.948], [10.222, 2.949, 22.588], [1.472, 1.542, 20.877], [3.222, 6.94, 24.165], [3.221, 8.193, 22.581], [10.223, 1.692, 24.17], [6.723, 0.224, 22.778], [6.722, 1.69, 24.174], [3.093, 2.705, 20.49], [5.346, 8.717, 18.235], [8.472, 0.542, 24.596], [1.471, 9.607, 23.068], [3.222, 1.69, 24.174], [10.134, 7.952, 20.33], [5.361, 4.205, 20.868], [8.471, 8.237, 24.542], [3.078, 8.089, 20.508], [4.97, 8.235, 24.539], [8.473, 2.984, 24.544], [4.971, 4.352, 23.071], [6.722, 5.472, 22.78], [8.472, 4.359, 23.074], [4.753, 0.53, 16.856], [8.591, 1.487, 20.657], [3.021, 9.396, 18.928], [1.473, 8.236, 24.54], [4.972, 9.606, 23.068], [4.826, 1.671, 20.583], [8.482, 5.244, 19.272], [1.473, 5.794, 24.598], [10.5, 9.278, 18.892], [6.716, 2.945, 22.593], [1.444, 4.093, 20.845], [1.493, 9.878, 15.14], [7.069, 8.654, 13.825], [3.442, 4.399, 19.303], [10.202, 5.192, 16.429], [3.753, 5.212, 15.48], [3.233, 2.382, 16.537], [8.47, 4.029, 20.952], [7.965, 5.516, 17.278], [8.648, 0.107, 18.624], [7.851, 8.306, 18.577], [7.182, 1.479, 16.423], [3.932, 7.927, 17.506], [7.086, 6.324, 13.011], [3.305, 6.818, 18.737], [0.097, 8.307, 14.526], [2.865, 8.559, 16.424], [6.61, 0.752, 19.128], [4.801, 4.816, 12.848], [4.852, 5.45, 19.816]]}, "structure_after_r2SCAN": {"cell_angstrom": [10.5, 10.5, 30.0], "elements": "O O Si O Si Si Si O O O O Si O O O O O O O Si O Si O Si O Si Si O O Si O Si O O O O O Si O O Si O Si Si O O Si O O O O Si Si O O O Si O Si O O O O O O O O Si O Si Si O Hf O O Hf O Hf O O Hf O Hf O O O O O Hf Hf O O Hf O O O O Hf O O Hf O O O O O O O Hf Hf O O O O Hf O Hf O Hf Hf O O Hf Hf Hf O O Hf O O Hf O Hf O O O O Hf O Hf O O O O Ca Ca O Ca Ca Ca O O Ca O O V O O O O O O V", "tags": "0111000110110110100101010110110110111100010001011111101100011000100111012211111112222121122112112121121111221221212222211222112122222111221121211111111111111111111", "positions_angstrom": [[1.367, 3.552, 9.428], [0.634, 4.488, 11.712], [6.746, 5.089, 9.892], [3.67, 3.026, 14.307], [2.68, 0.043, 7.633], [1.785, 3.06, 7.932], [7.221, 2.867, 6.317], [4.124, 10.315, 12.765], [8.779, 8.832, 11.272], [1.906, 1.447, 7.865], [6.61, 10.268, 11.876], [3.959, 8.681, 12.664], [5.672, 4.278, 9.02], [2.527, 8.44, 13.43], [5.15, 7.904, 13.324], [3.459, 10.0, 8.979], [1.177, 1.273, 15.531], [0.466, 3.497, 7.007], [2.461, 7.602, 8.959], [10.598, 2.305, 14.932], [6.526, 1.433, 5.916], [1.185, 7.508, 13.402], [8.234, 2.994, 7.669], [7.86, 10.14, 10.847], [9.153, 5.465, 6.939], [6.204, 5.351, 12.104], [10.144, 1.103, 12.123], [6.089, 9.77, 7.15], [8.834, 0.916, 11.127], [5.533, 0.594, 12.836], [8.081, 5.749, 9.258], [10.437, 8.911, 11.231], [9.8, 1.64, 13.602], [5.876, 3.805, 6.53], [9.607, 3.088, 15.924], [0.544, 7.57, 11.88], [5.87, 6.208, 10.747], [1.518, 3.316, 11.021], [10.291, 7.312, 8.252], [7.688, 7.738, 7.728], [4.943, 3.433, 7.841], [7.174, 9.203, 15.943], [8.811, 6.591, 8.06], [9.366, 3.856, 6.787], [3.839, 0.305, 6.486], [3.709, 8.361, 11.094], [5.399, 0.698, 6.882], [3.03, 3.309, 11.622], [8.12, 6.944, 15.146], [7.332, 4.337, 14.744], [1.658, 5.953, 13.641], [0.575, 4.783, 13.285], [8.102, 5.612, 14.234], [5.242, 8.067, 8.94], [7.08, 4.222, 11.247], [0.776, 1.934, 11.357], [3.756, 8.474, 9.511], [8.5, 3.417, 5.398], [6.584, 8.789, 8.317], [5.278, 2.108, 12.372], [0.958, 3.55, 14.223], [1.533, 9.385, 7.337], [3.312, 3.668, 7.63], [7.314, 9.8, 9.366], [6.181, 0.381, 14.295], [0.505, 9.265, 9.73], [5.182, 1.82, 8.072], [6.517, 0.198, 15.917], [9.644, 5.334, 13.791], [4.164, 3.228, 12.821], [1.046, 8.33, 8.516], [0.295, 10.114, 12.256], [8.915, 9.379, 22.917], [5.417, 0.315, 24.444], [2.203, 4.841, 16.979], [1.83, -0.006, 19.246], [10.612, 3.905, 18.8], [7.412, 3.352, 16.558], [6.645, 6.038, 18.914], [5.44, 9.078, 20.648], [10.632, 2.462, 20.292], [10.662, 5.247, 22.635], [1.911, 4.128, 22.921], [3.665, -0.009, 22.632], [3.663, 5.238, 22.626], [10.944, 1.254, 18.651], [10.665, -0.004, 22.624], [8.894, 9.069, 20.763], [1.827, 5.123, 18.927], [7.165, 6.714, 24.017], [1.913, 0.313, 24.445], [5.457, 3.524, 16.597], [7.277, 7.295, 16.984], [1.91, 2.755, 24.395], [3.432, 1.297, 18.639], [10.592, 6.313, 18.599], [5.41, 2.757, 24.399], [7.308, 2.185, 20.296], [3.663, 2.713, 22.439], [8.806, 6.529, 20.502], [5.19, 0.02, 18.923], [8.912, 5.567, 24.451], [7.642, 3.321, 18.634], [1.885, 6.662, 20.349], [1.903, 9.148, 20.836], [5.332, 6.745, 16.381], [10.664, 7.97, 22.438], [7.164, 7.968, 22.434], [7.329, 7.94, 20.257], [10.665, 6.717, 24.023], [5.414, 5.565, 24.44], [5.013, 6.424, 20.811], [10.665, 2.72, 22.437], [1.92, 1.338, 20.76], [3.665, 6.712, 24.014], [3.664, 7.964, 22.43], [10.666, 1.463, 24.019], [7.166, -0.004, 22.627], [7.165, 1.461, 24.022], [3.544, 2.514, 20.349], [5.768, 8.531, 18.093], [8.915, 0.314, 24.445], [1.914, 9.378, 22.916], [3.664, 1.462, 24.023], [10.563, 7.755, 20.139], [5.759, 3.983, 20.712], [8.914, 8.009, 24.39], [3.506, 7.877, 20.366], [5.413, 8.007, 24.388], [8.916, 2.755, 24.393], [5.414, 4.124, 22.92], [7.165, 5.243, 22.629], [8.914, 4.13, 22.922], [5.146, 0.361, 16.786], [9.036, 1.276, 20.488], [3.465, 9.191, 18.782], [1.916, 8.007, 24.389], [5.416, 9.378, 22.916], [5.269, 1.455, 20.462], [8.907, 5.03, 19.124], [1.916, 5.566, 24.446], [10.969, 9.079, 18.699], [7.159, 2.716, 22.442], [1.89, 3.881, 20.691], [1.564, 9.615, 15.332], [7.209, 8.503, 13.715], [3.859, 4.202, 19.131], [10.572, 5.198, 16.305], [4.132, 5.016, 15.439], [3.599, 2.167, 16.445], [8.898, 3.808, 20.802], [8.343, 5.364, 17.148], [9.093, -0.067, 18.474], [8.284, 8.155, 18.438], [7.577, 1.337, 16.306], [4.308, 7.778, 17.375], [7.278, 6.208, 12.95], [3.772, 6.62, 18.59], [0.27, 8.035, 14.573], [3.153, 8.348, 16.341], [7.054, 0.548, 18.99], [4.932, 4.713, 12.865], [5.261, 5.246, 19.656]]}, "run_times": ["melt and quench of 2 cells with the learned potential PET-MAD, 64 runs (163 atoms): 2,409 to 5,309 s each on 4 vCPUs (AMD EPYC, Intel Xeon).", "r²SCAN relaxation, 127 runs (163 atoms): 123 to 1,104 s each on 16 vCPUs (AMD EPYC, Intel Xeon).", "HSE06 single point, 4 runs (163 atoms): 705 to 958 s each on 16 vCPUs (AMD EPYC, Intel Xeon)."]}